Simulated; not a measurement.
{"material": "amorphous SiO₂/largely crystalline HfO₂ with an oxide layer of 50% Dy and 50% Ta", "family": "dipole layers between amorphous silica and largely crystalline hafnia", "design": {"dopant": "Ta", "codopant": "Dy", "share": 50}, "added_cations_1e14_per_cm2": {"Dy": 3.63, "Ta": 3.63}, "method": "Learned potentials made this structure. NEP89 quenched the two films, and PET-MAD relaxed them, and then, with every mass set to 25 u, melted the middle of the stack at 5000 K, held it at 3200 K for 4.5 ps, cooled it to 1400 K in 9 ps and then to 100 K, and relaxed it. r²SCAN in our DFT code at 500 eV (PAW, Γ point, dipole correction) then relaxed it for up to 12 steps, towards 0.12 eV/Å. Atoms tagged 0 stayed where the potentials put them, and those tagged 2 moved as one body. The undoped stacks' and crystalline oxides' values were calculated beforehand in our DFT code, with the same PAW files. A threshold shift is the vacuum step of a blank, which is the same stack with a layer of HfO₂, less this stack's. The learned potential is poor for open 4f shells, so it melted Y in place of Dy, and only the DFT relaxation tells the two apart. There Dy is trivalent, with its 4f electrons held in the core, so their levels are left out of the gap.", "check_against_measurements": "This method missed its check: for six elements, differences between mean shifts were 0.32 V off, where 0.25 was allowed and predicting no change gives 0.44. That supports a large change's direction, and not its size. The other quantities are unchecked. Measured with Dy alone, in other stacks: about −0.25 V from a 1 nm cap, of which an unknown share reached the interface (Van Elshocht et al., Journal of Vacuum Science and Technology B 27, 209, 2009).", "limits": "There is no silicon channel, gate metal or fixed charge, and the layer was put at the interface by hand. The potentials have no explicit long-range electrostatics. PET-MAD's energies favour large dipoles more than r²SCAN's do, so it probably exaggerates differences between layers. The slab's free faces can set its gap. The melt's height is fixed by an assumed volume for each oxide, which the added thickness mostly repeats.", "note": "This is one small glass. Its step scatters from glass to glass by 0.6 to 1.2 V, depending on the layer, so only the mean of many is a prediction. A state's shares are as our DFT code divides it among the atoms, and another division would give other shares.", "caution": "Some of these results are doubtful; see the notes after them.", "zero_of_the_shifts": "The blank only adds HfO₂ to HfO₂, which should shift nothing, yet its vacuum step lies 0.26 ± 0.05 V from that of the stack with no layer, for an unknown cause. So the zero of these shifts is unsure by about that much, and those from the blank were mostly more negative than the measured ones. This layer's mean shift is negative from the blank and positive from the stack with no layer, so the calculation doesn't show which way it moves a threshold.", "threshold_shift_of_all_cells_V": {"mean": -0.116, "standard_error": 0.074, "cells": 128, "mean_from_the_stack_with_no_layer": 0.149}, "r2SCAN": {"vacuum_step_hafnia_less_silica_eV": -2.168, "slab_gap_eV": 3.501, "highest_filled_state_shares": {"O": 0.95, "Si": 0.03, "Hf": 0.0, "Dy": 0.02, "Ta": 0.0}, "lowest_empty_state_shares": {"O": 0.41, "Si": 0.0, "Hf": 0.59, "Dy": 0.0, "Ta": 0.0}, "threshold_shift_V": 1.078, "largest_force_left_eV_per_angstrom": 0.118, "dopants": {"Dy": {"effective_coordination_number": 5.42, "oxygen_bond_angstrom": 2.253, "share_of_its_oxygens_on_Si": 0.26, "share_of_its_oxygens_on_Hf": 0.53}, "Ta": {"effective_coordination_number": 5.19, "oxygen_bond_angstrom": 1.961, "share_of_its_oxygens_on_Si": 0.1, "share_of_its_oxygens_on_Hf": 0.71}}, "Si_O_Si_bridges": 45, "oxygens_on_one_Si": 6, "O_O_bonds": 0}, "structure_from_the_learned_potentials": {"cell_angstrom": [10.5, 10.5, 30.0], "elements": "O O O Si O O Si Si O O O O O O Si O O Si Si O O O Si O O Si Si Si Si O O O Si Si O O O O O O O O O Si O Si O O O O O O Si Si Si O Si O Si O Si O O Si O Si Si O O O O O O O Hf Hf O O O Hf O O O Hf O Hf Hf O O O O Hf O Hf O O Hf O Hf O Hf O O Hf O Hf O O O O O O Hf O O O O Hf Hf Hf O O O O O Hf O Hf O O O Hf Hf Hf O O Hf O Hf O O O O O Dy Ta O O Dy O O O Dy Ta Dy O O Ta O O O O O O O Ta O O", "tags": "010101000100110001111001111100000010100001110011001100111000000011110011212111122111122221111111211112222122122221112211222111121211211221221121111111111111111111111111", "positions_angstrom": [[1.491, 1.993, 9.05], [2.309, 4.105, 10.472], [9.067, 2.102, 5.544], [4.522, 9.881, 13.32], [9.126, 8.83, 7.702], [3.072, 9.332, 12.887], [10.117, 4.784, 8.426], [3.852, 3.66, 6.713], [1.049, 8.034, 7.768], [3.07, 8.559, 10.569], [8.272, 7.332, 5.701], [5.706, 0.946, 8.271], [7.535, 2.182, 9.952], [0.219, 10.192, 9.155], [5.2, 6.271, 7.328], [8.322, 10.027, 5.506], [3.523, 3.583, 8.273], [0.683, 0.951, 10.059], [1.398, 5.411, 10.603], [9.494, 5.095, 14.346], [8.535, 8.998, 11.992], [2.605, 4.09, 5.801], [10.39, 8.672, 8.704], [1.617, 0.243, 11.195], [9.069, 6.467, 12.133], [8.474, 2.282, 11.292], [7.327, 10.035, 11.717], [8.554, 5.167, 13.014], [1.323, 4.971, 6.175], [8.034, 4.657, 5.898], [4.728, 7.453, 6.322], [4.507, 6.543, 8.775], [7.152, 0.854, 9.022], [3.943, 8.838, 6.618], [2.085, 6.557, 9.651], [4.949, 4.838, 6.623], [10.396, 4.949, 9.998], [9.481, 3.463, 7.722], [6.614, 1.457, 5.825], [8.233, 0.871, 7.803], [0.058, 4.29, 5.436], [7.136, 10.13, 10.094], [8.153, 10.385, 16.898], [3.284, 7.602, 9.262], [1.112, 4.947, 7.803], [1.286, 8.006, 6.156], [9.956, 1.742, 10.821], [3.76, 2.116, 10.714], [4.82, 10.1, 6.191], [6.773, 6.34, 7.589], [8.53, 3.704, 12.132], [9.899, 7.815, 9.981], [9.26, 3.594, 6.105], [5.319, 1.043, 6.681], [2.82, 2.894, 9.584], [4.653, 9.217, 14.792], [4.123, 2.434, 12.325], [9.29, 6.03, 7.786], [9.034, 8.709, 6.077], [0.013, 8.662, 5.428], [8.076, 6.075, 6.705], [2.578, 8.879, 5.767], [1.52, 6.485, 5.678], [8.101, 0.973, 6.18], [5.937, 9.61, 12.482], [2.046, 9.228, 11.646], [9.684, 7.886, 11.602], [0.66, 8.454, 12.082], [3.565, 8.89, 8.197], [4.25, 2.17, 6.285], [4.427, 1.014, 13.318], [7.778, 1.062, 12.263], [6.989, 5.413, 23.866], [3.253, 0.003, 16.894], [4.277, 5.65, 23.966], [4.405, 8.984, 20.208], [5.824, 1.048, 16.16], [2.386, 0.839, 20.532], [0.278, 2.009, 18.22], [4.394, 1.747, 24.005], [8.301, 0.298, 24.008], [5.351, 9.091, 18.013], [7.813, 3.949, 20.799], [9.097, 8.907, 20.087], [7.944, 7.272, 19.71], [7.058, 7.34, 23.179], [1.495, 3.606, 22.396], [5.355, 7.363, 24.399], [0.075, 3.53, 23.985], [7.57, 9.989, 19.548], [2.59, 7.737, 16.988], [9.217, 5.712, 16.298], [0.208, 5.855, 17.895], [9.284, 1.685, 16.661], [8.334, 1.383, 21.625], [0.051, 8.674, 18.267], [9.651, 9.121, 23.801], [2.584, 6.675, 20.87], [4.026, 5.353, 20.143], [0.056, 7.237, 20.402], [9.577, 2.001, 20.02], [8.118, 8.098, 24.572], [8.404, 6.223, 22.035], [9.267, 5.15, 23.559], [5.784, 1.997, 22.572], [3.851, 2.096, 20.002], [2.808, 2.157, 22.924], [4.987, 5.437, 22.151], [2.488, 5.273, 18.696], [2.423, 5.063, 23.403], [3.072, 0.039, 24.165], [8.576, 9.054, 22.09], [6.479, 3.919, 22.417], [5.316, 3.565, 20.564], [3.365, 9.374, 21.91], [5.39, 5.044, 18.484], [10.35, 6.81, 24.045], [4.266, 8.977, 23.635], [6.571, 6.756, 18.115], [6.466, 0.39, 18.06], [4.724, 3.698, 24.48], [5.585, 0.058, 24.125], [8.112, 3.337, 23.464], [8.042, 2.071, 18.478], [2.726, 2.475, 18.378], [9.202, 5.629, 20.2], [10.278, 0.114, 19.989], [9.478, 1.842, 23.342], [8.03, 5.143, 18.514], [0.299, 0.392, 23.953], [5.12, 7.145, 19.768], [6.723, 3.647, 19.042], [6.921, 0.157, 22.5], [1.587, 7.124, 18.925], [2.819, 3.747, 20.843], [2.97, 7.39, 23.861], [1.78, 0.261, 22.432], [7.241, 5.545, 16.244], [1.387, 6.868, 22.654], [5.892, 8.811, 22.232], [0.34, 1.963, 21.815], [0.137, 5.152, 22.002], [0.929, 8.837, 22.768], [5.121, 0.366, 20.127], [3.972, 2.222, 16.532], [4.055, 8.751, 16.553], [1.333, 5.733, 12.161], [8.159, 7.726, 17.183], [1.519, 0.147, 18.411], [2.92, 3.121, 13.154], [2.668, 8.88, 19.284], [5.322, 3.74, 15.431], [2.12, 4.866, 13.957], [1.093, 3.92, 17.873], [6.524, 2.083, 14.249], [9.923, 3.797, 16.771], [10.364, 3.895, 19.725], [9.563, 8.926, 16.669], [5.34, 2.186, 18.384], [2.035, 3.835, 16.232], [6.998, 5.447, 13.56], [10.095, 7.544, 15.557], [0.096, 0.1, 16.359], [5.561, 3.08, 12.538], [8.481, 2.185, 15.026], [5.675, 5.528, 14.978], [4.007, 5.891, 14.249], [5.283, 7.045, 16.379]]}, "structure_after_r2SCAN": {"cell_angstrom": [10.5, 10.5, 30.0], "elements": "O O O Si O O Si Si O O O O O O Si O O Si Si O O O Si O O Si Si Si Si O O O Si Si O O O O O O O O O Si O Si O O O O O O Si Si Si O Si O Si O Si O O Si O Si Si O O O O O O O Hf Hf O O O Hf O O O Hf O Hf Hf O O O O Hf O Hf O O Hf O Hf O Hf O O Hf O Hf O O O O O O Hf O O O O Hf Hf Hf O O O O O Hf O Hf O O O Hf Hf Hf O O Hf O Hf O O O O O Dy Ta O O Dy O O O Dy Ta Dy O O Ta O O O O O O O Ta O O", "tags": "010101000100110001111001111100000010100001110011001100111000000011110011212111122111122221111111211112222122122221112211222111121211211221221121111111111111111111111111", "positions_angstrom": [[1.491, 1.993, 9.05], [2.319, 4.087, 10.47], [9.067, 2.102, 5.544], [4.682, 9.939, 13.197], [9.126, 8.83, 7.702], [3.181, 9.457, 12.856], [10.117, 4.784, 8.426], [3.852, 3.66, 6.713], [1.049, 8.034, 7.768], [3.135, 8.522, 10.589], [8.272, 7.332, 5.701], [5.706, 0.946, 8.271], [7.536, 2.191, 9.897], [0.245, 10.182, 9.13], [5.2, 6.271, 7.328], [8.322, 10.027, 5.506], [3.523, 3.583, 8.273], [0.729, 0.924, 10.02], [1.432, 5.42, 10.537], [9.687, 5.034, 14.07], [8.646, 9.006, 12.0], [2.605, 4.09, 5.801], [10.39, 8.672, 8.704], [1.688, 0.253, 11.147], [9.187, 6.487, 12.007], [8.545, 2.26, 11.166], [7.443, 10.01, 11.63], [8.72, 5.143, 12.787], [1.323, 4.971, 6.175], [8.034, 4.657, 5.898], [4.728, 7.453, 6.322], [4.507, 6.543, 8.775], [7.152, 0.854, 9.022], [3.943, 8.838, 6.618], [2.1, 6.559, 9.584], [4.949, 4.838, 6.623], [10.418, 4.942, 9.991], [9.481, 3.463, 7.722], [6.614, 1.457, 5.825], [8.233, 0.871, 7.803], [0.058, 4.29, 5.436], [7.265, 10.089, 10.018], [8.71, 10.451, 16.36], [3.307, 7.603, 9.253], [1.112, 4.947, 7.803], [1.286, 8.006, 6.156], [10.004, 1.711, 10.745], [3.801, 2.081, 10.628], [4.82, 10.1, 6.191], [6.773, 6.34, 7.589], [8.627, 3.679, 11.961], [9.975, 7.816, 9.98], [9.26, 3.594, 6.105], [5.319, 1.043, 6.681], [2.824, 2.882, 9.562], [4.958, 9.171, 14.582], [4.314, 2.44, 12.172], [9.29, 6.03, 7.786], [9.034, 8.709, 6.077], [0.013, 8.662, 5.428], [8.076, 6.075, 6.705], [2.578, 8.879, 5.767], [1.52, 6.485, 5.678], [8.101, 0.973, 6.18], [6.014, 9.613, 12.283], [2.142, 9.265, 11.638], [9.808, 7.914, 11.586], [0.754, 8.509, 12.094], [3.565, 8.89, 8.197], [4.25, 2.17, 6.285], [4.622, 1.075, 13.248], [7.896, 1.033, 12.153], [7.566, 5.464, 23.272], [3.694, 0.08, 16.461], [4.854, 5.701, 23.372], [5.081, 9.067, 19.669], [6.291, 1.066, 15.649], [2.98, 0.846, 19.923], [0.802, 1.99, 17.682], [4.971, 1.798, 23.411], [8.878, 0.349, 23.414], [5.933, 9.177, 17.57], [8.374, 4.022, 20.186], [9.65, 8.947, 19.508], [8.53, 7.289, 19.168], [7.636, 7.391, 22.586], [2.072, 3.657, 21.803], [5.933, 7.414, 23.805], [0.652, 3.581, 23.391], [8.145, 10.065, 19.014], [2.843, 7.706, 16.421], [9.624, 5.745, 15.949], [0.655, 5.876, 17.583], [9.832, 1.723, 16.094], [8.892, 1.453, 21.053], [0.582, 8.766, 17.735], [10.229, 9.171, 23.207], [3.16, 6.746, 20.292], [4.603, 5.413, 19.583], [0.636, 7.324, 19.899], [10.11, 2.001, 19.459], [8.695, 8.149, 23.978], [8.981, 6.274, 21.441], [9.844, 5.2, 22.966], [6.362, 2.047, 21.978], [4.434, 2.152, 19.432], [3.385, 2.207, 22.33], [5.565, 5.488, 21.557], [3.032, 5.33, 18.147], [3.0, 5.113, 22.809], [3.649, 0.09, 23.571], [9.154, 9.104, 21.497], [7.056, 3.969, 21.824], [5.89, 3.602, 19.998], [3.934, 9.418, 21.309], [5.942, 5.123, 17.977], [10.928, 6.86, 23.452], [4.844, 9.028, 23.041], [7.094, 6.876, 17.626], [7.012, 0.462, 17.491], [5.302, 3.748, 23.886], [6.162, 0.108, 23.532], [8.689, 3.388, 22.87], [8.577, 2.122, 17.907], [3.221, 2.545, 17.86], [9.808, 5.668, 19.606], [10.868, 0.132, 19.532], [10.056, 1.893, 22.748], [8.596, 5.181, 17.898], [0.877, 0.443, 23.359], [5.736, 7.2, 19.295], [7.257, 3.698, 18.453], [7.498, 0.208, 21.906], [2.124, 7.15, 18.396], [3.4, 3.8, 20.262], [3.548, 7.441, 23.267], [2.358, 0.311, 21.838], [7.615, 5.78, 15.789], [1.964, 6.918, 22.06], [6.469, 8.862, 21.638], [0.924, 2.007, 21.231], [0.713, 5.2, 21.4], [1.506, 8.887, 22.174], [5.752, 0.471, 19.654], [4.322, 2.21, 15.952], [4.368, 8.746, 16.327], [1.4, 5.821, 12.069], [8.683, 7.854, 16.702], [2.035, 0.174, 17.943], [3.208, 3.18, 13.07], [3.429, 8.862, 18.53], [5.682, 3.824, 15.153], [2.435, 4.999, 13.743], [1.616, 3.935, 17.432], [6.909, 2.253, 13.917], [10.465, 3.845, 16.326], [10.946, 3.865, 19.228], [10.129, 8.968, 16.098], [5.838, 2.244, 17.816], [2.524, 3.896, 15.782], [7.158, 5.403, 13.246], [10.627, 7.457, 15.134], [0.624, 0.12, 15.73], [5.777, 3.043, 12.206], [8.919, 2.312, 14.57], [5.933, 5.614, 14.701], [4.319, 6.015, 13.904], [5.556, 7.078, 16.125]]}, "notes_on_the_results": {"known_limit": "Where our DFT code holds a lanthanide's 4f shell in the core, it uses pslibrary's PAW files with an added f projector. That projector was set by agreement with VASP, so a repeat in VASP isn't wholly independent. "}, "run_times": ["melt and quench of 2 cells with the learned potential PET-MAD, 64 runs (168 atoms): 2,017 to 6,355 s each on 4 vCPUs (AMD EPYC, Intel Xeon).", "r²SCAN relaxation in our DFT code, 128 runs (168 atoms): 111 to 1,017 s each on 16 vCPUs (AMD EPYC, Intel Xeon).", "HSE06 single point in our DFT code, 4 runs (168 atoms): 610 to 1,222 s each on 16 vCPUs (AMD EPYC, Intel Xeon)."]}